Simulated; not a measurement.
{"formula": "V2MoCo", "space_group": "P4/mmm", "property": "plasma frequency and Fermi velocity", "method": {"name": "r²SCAN", "program": "The DFT code and BoltzTraP2 26.3.1", "known_error": "In our tests on 28 metals, its plasma frequencies missed the measured ones by 13% in the median and were mostly too high, most of all in the magnets Fe and FeSn, at 1.7 and 2.6 times the measured."}, "notes": ["BoltzTraP2 interpolated the bands from 336 irreducible k-points. The sums over the Fermi surface are at 300 K, without spin–orbit coupling. The plasma frequency is Drude's, unscreened. All electrons are taken to have one mean free path λ, which isn't calculated. Correlations that make electrons heavier are left out.", "These are the figures of the magnetic order that is given, and can change much with that order.", "The remaining notes are on the crystal's structure and ground state.", "r²SCAN puts the magnetic metals Cr, Fe and Co too low in energy beside many of their compounds, so one that has been made can seem unstable, most of all where that element is among its competing phases.", "r²SCAN can give a metal moments that are too large, or that the real one lacks, and can choose the wrong order."], "values": {"plasma_frequency_eV": 4.65, "rms_fermi_velocity_1e5_m_per_s": 4.06, "resistivity_times_mean_free_path_1e-16_ohm_m2": 11.1, "lowest_plasma_frequency_eV": 4.51, "highest_plasma_frequency_eV": 4.92, "resistivity_times_mean_free_path_along_best_axis_1e-16_ohm_m2": 9.92, "resistivity_times_mean_free_path_along_worst_axis_1e-16_ohm_m2": 11.8, "spin_polarisation_of_current_percent": 9}, "structure": {"cell": {"a": 4.18, "c": 3.012}, "sites": [["V", "2e", 0, 0.5, 0.5], ["Mo", "1a", 0, 0, 0], ["Co", "1c", 0.5, 0.5, 0]], "relaxed_in": "r²SCAN", "starting_structure": "a calculated one from the Alexandria database"}, "ground_state": {"method": "r²SCAN", "program": "dft", "energy_above_hull_meV_per_atom": 40, "magnetic_order": "ferromagnetic"}, "notes_on_the_results": {"notes": ["The plasma frequency is 4.51 eV in the ab plane and 4.92 along c, with a root mean square of 4.65.", "The resistivity times λ is 11.8 × 10⁻¹⁶ Ω m² in the ab plane and 9.92 along c, with a harmonic mean of 11.1.", "The mean plasma frequency is 3.43 eV for the majority spin and 3.14 eV for the minority spin, which add in squares. In these sums the two spins have 0.51 and 0.15 states per eV and atom, with root-mean-square velocities of 3.39 and 5.82 × 10⁵ m/s. With one relaxation time, the current's spin polarisation is 9%, in favour of the majority spin."]}, "run_times": {"this_property": ["r²SCAN single point with band energies, 3 runs (4 atoms, 4,096 k-points, spin-polarised): from 10 s (bands at 336 k-points) to 12 s (bands at 320 k-points) on 16 vCPUs (AMD EPYC), summing to 33 s.", "BoltzTraP2, band interpolation and Boltzmann transport, 2 runs (4 atoms, 14 bands): 13 s (140 irreducible k-points) and 14 s (336 irreducible k-points) on 4 vCPUs (Intel Xeon).", "Together these used 11 vCPU-minutes."]}}